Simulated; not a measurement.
{"formula": "BeSe", "space_group": "P6_3mc", "property": "Seebeck coefficient against doping and temperature", "of": {"carriers": "holes"}, "method": {"name": "Boltzmann equation at a constant relaxation time, on HSE06's bands with spin–orbit coupling, as our own script fitted them to its levels and r²SCAN's", "program": "The DFT code and BoltzTraP2 26.3.1", "known_error": "In our only tests with gaps over 1 eV in r²SCAN, on three oxides and TiCoSb, whose gaps reach 2.2 eV, it fell short of all 14 measured coefficients, typically by a third."}, "notes": ["BoltzTraP2 interpolated the bands from 360 k-points that symmetry leaves distinct, and misses further points near the edges by about 1 meV.", "Each mass is that of one parabolic band with as many holes and the same conductivity or Seebeck coefficient.", "The values without an axis are for grains of all orientations side by side.", "While one sign of carrier conducts, the coefficient depends on how the relaxation time changes with energy, and not on its length. The second set of values has scattering in proportion to the density of states, which in doped crystals missed measurements by more, nearly always falling short, and sometimes had the wrong sign.", "Doping only moves the Fermi level in the static crystal's bands, which is crude at 10²¹ per cm³. Phonon drag and polarons are left out, and whether the crystal can be so doped or so heated isn't calculated.", "The remaining notes are on the crystal's structure and ground state.", "The gap in r²SCAN is typically 20 to 30% too narrow, by our tests."], "structure": {"cell": {"a": 3.64, "c": 6.004}, "sites": [["Be", "2b", "1/3", "2/3", 0], ["Se", "2b", "1/3", "2/3", 0.3738]], "relaxed_in": "r²SCAN", "starting_structure": "a calculated one from the Alexandria database"}, "values": {"net_doping_per_cm3": [1e+18, 1e+19, 1e+20, 1e+21], "seebeck_coefficient_microvolt_per_K": {"300 K": [422, 235, 107, 32], "600 K": [552, 358, 186, 65], "900 K": [625, 428, 242, 97]}, "seebeck_coefficient_with_scattering_by_density_of_states_microvolt_per_K": {"300 K": [344, 160, 48, 14], "600 K": [459, 266, 111, 29], "900 K": [533, 338, 163, 47]}, "seebeck_coefficient_by_axis_microvolt_per_K": {"a": {"300 K": [415, 227, 100, 32], "600 K": [542, 348, 180, 64], "900 K": [618, 421, 237, 96]}, "c": {"300 K": [456, 268, 127, 32], "600 K": [581, 385, 203, 66], "900 K": [643, 446, 254, 100]}}, "conductivity_over_relaxation_time_1e18_per_ohm_m_s": {"300 K": [0.047, 0.45, 3.8, 34], "600 K": [0.04, 0.39, 3.7, 33], "900 K": [0.037, 0.37, 3.6, 33]}, "conductivity_over_relaxation_time_by_axis_1e18_per_ohm_m_s": {"a": {"300 K": [0.057, 0.54, 4.2, 35], "600 K": [0.045, 0.44, 4.0, 35], "900 K": [0.04, 0.4, 3.9, 34]}, "c": {"300 K": [0.026, 0.27, 3.0, 31], "600 K": [0.029, 0.29, 3.1, 31], "900 K": [0.031, 0.31, 3.1, 30]}}, "fermi_level_below_the_valence_band_top_eV": {"300 K": [-0.06, 0.01, 0.11, 0.38], "600 K": [-0.19, -0.07, 0.08, 0.37], "900 K": [-0.34, -0.16, 0.03, 0.36]}, "conductivity_mass_in_electron_masses": {"300 K": [0.6, 0.63, 0.75, 0.83], "600 K": [0.71, 0.72, 0.76, 0.84], "900 K": [0.76, 0.76, 0.78, 0.86]}, "seebeck_mass_in_electron_masses": {"300 K": [0.57, 0.6, 0.85, 1.1], "600 K": [0.79, 0.8, 0.92, 1.1], "900 K": [0.92, 0.93, 0.98, 1.2]}, "highest_power_factor_over_relaxation_time_1e10_W_per_m_K2_s": {"300 K": 5.0, "600 K": 16, "900 K": 31}, "doping_at_that_power_factor_per_cm3": {"300 K": 2e+20, "600 K": 4e+20, "900 K": 8e+20}, "seebeck_coefficient_at_that_power_factor_microvolt_per_K": {"300 K": 75, "600 K": 110, "900 K": 106}, "with_a_coefficient_of_at_least_100_microvolt_per_K": {"highest_power_factor_over_relaxation_time_1e10_W_per_m_K2_s": {"300 K": 4.6}, "doping_at_that_power_factor_per_cm3": {"300 K": 1e+20}, "seebeck_coefficient_at_that_power_factor_microvolt_per_K": {"300 K": 100}}, "gap_of_these_bands_eV": 3.96}, "ground_state": {"method": "r²SCAN", "program": "dft", "energy_above_hull_meV_per_atom": 7, "magnetic_order": "none"}, "notes_on_the_results": {"notes": ["The bands are r²SCAN's, corrected by a fit to HSE06's own levels at 58 k-points. Near the edges the fit misses a point that is left out of it by about 1 meV, on average.", "The bands have a gap of 3.96 eV, against a gap of 3.57 eV in r²SCAN with spin–orbit coupling.", "Within 0.3 eV of their top, the valence bands have maxima at Γ (one valley) and at Γ (one valley, 0.11 eV lower).", "The highest power factor is sought among the dopings of 10¹⁷ to 10²¹ per cm³ that give the coefficient the carriers' own sign, and leave the Fermi level within 0.5 eV of the gap. At 300 K its coefficient is under 100 μV/K in size, so the carriers' own conduction of heat would leave a poor thermoelectric.", "The remaining notes are on the crystal's structure and ground state.", "The crystal lies 7 meV per atom above another structure of this formula, one from the Materials Project in space group F-43m."]}, "run_times": {"this_property": ["r²SCAN+SOC single point with band energies, 4 runs (4 atoms, 196 k-points): from 7 s (bands at 5 k-points) to 13 s (bands at 56 k-points) on 4 vCPUs (AMD EPYC), summing to 38 s.", "r²SCAN+SOC single point with band energies, 2 runs (4 atoms, 196 k-points): 11 s (bands at 147 k-points) and 12 s (bands at 158 k-points) on 16 vCPUs (AMD EPYC).", "Gaussian-process model of a hybrid's correction to the bands, 3 runs: 1 to 2 s each on 4 vCPUs (AMD EPYC), summing to 5 s.", "HSE06+SOC single point with band energies, 2 runs (4 atoms, 75 k-points, light settings): 37 s (bands at 20 k-points) and 38 s (bands at 28 k-points) on 16 vCPUs (AMD EPYC).", "BoltzTraP2, band interpolation and Boltzmann transport (4 atoms, 12 bands, 360 irreducible k-points): 11 s on 4 vCPUs (AMD EPYC).", "BoltzTraP2, band interpolation and search for valleys (4 atoms, 12 bands, 360 irreducible k-points): 7 s on 4 vCPUs (AMD EPYC).", "Together these used 30 vCPU-minutes."]}}